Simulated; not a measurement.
{"subject": "A step of wet etching: the Si–O bond of SiF₃–OB(OH)₂, attacked in water by H₃PO₄, with 3 further water molecules", "context": "The cluster is a free molecule that stands for one site of borosilicate glass, with no lattice to hold it. The etchant is met in hot phosphoric acid. Clusters and etchants are crossed systematically, so this needn't be a workable etch, and one step's rate isn't a film's etch rate.", "cluster_smiles": "OB(O)[O:2][Si:1](F)(F)F", "etchant_smiles": "[OH:3]P(O)(O)=O", "numbered_atoms": "1 is the centre, 2 leaves it, and 3 or an atom like it attacks. Protons on N, O, S and halogens are free to move, so the names are of the starting forms.", "total_charge": 0, "method": {"search": "A learned potential (OrbMol-v2), with a correction for the solvent that we fitted to DFT, searched at random for the complexes, intermediates and saddles, with protons passing directly or by way of the other molecules. It kept only paths on which the named etchant breaks the named bond, though a water may bind the centre too, and which leave the cluster's other bonds whole. So an attack by another of the molecules, on another bond or on a capping group may be faster. Most of that search ran on a quicker network that we taught to copy the potential, which then refined the lowest. All structures are closed shells, so no path by way of radicals, or of the solid's own electrons and holes, was searched.", "structures_and_vibrations": "B3LYP-D4 in PySCF, in a C-PCM continuum of water with SMD's radii (but at least 2 Å for metals), then converged the lowest candidates, followed each saddle downhill to both its ends by relaxations in short steps, and gave the vibrations, by differences of its forces. Its basis is def2-SVP on H to F, and def2-TZVP on heavier atoms without the main groups' f functions, with diffuse functions on N, chalcogens and halogens. Every structure, vibration and energy here is from DFT or beyond. ", "energies": "Final energies are single points by PySCF, in the def2-TZVPD basis with density fitting, in SMD's continuum of water at 25 °C, with SMD18's radii for Br and I and at least 2 Å for each metal. Elements past Kr have def2's scalar-relativistic core potentials, and there is no other relativity, no spin–orbit coupling and no counterpoise correction. The second continuum is C-PCM, with 1.2 times the van der Waals radii (1.32 Å for H, and at least 2.4 Å for metals) and no surface tensions. The values in a vacuum are on the same structures. There most ions with two or more negative charges don't bind their last electrons, which only the basis holds in. CCSD(T) is a composite estimate of its basis limit in a vacuum, with ωB97M-V's solvation energy added: Hartree–Fock in quadruple zeta, MP2's correlation extrapolated from triple and quadruple zeta (both by PySCF), and Psi4's DLPNO-CCSD(T) less its local MP2 in triple zeta, with its normal cut-offs, but for a tight one on pairs and looser ones on triples. The bases are jun-cc-pV(n+d)Z for H, B to F and Al to Cl, cc-pwCVnZ for the d block, and aug-cc-pwCVnZ less its highest diffuse shell for the heavier p block, with core potentials from Cu on. The d block's outer cores and the heavier p block's d shells are correlated, and other cores are frozen. On 14 small reactions of ours, the local approximation was 0.014 eV (0.6% of their mean size) from canonical CCSD(T) on average, and at most 0.04 eV (3%), and bound every complex a little too weakly.", "charges_and_bond_orders": "Charges, Wiberg's bond orders (both in intrinsic atomic orbitals) and frontier levels are ωB97M-V's in SMD. Atoms are numbered by their lines in that point's own structure, and angles are in degrees.", "free_energies": "A free energy adds to each method's energy the zero-point and thermal terms of a rigid rotor and harmonic oscillator, with Grimme's free-rotor entropy for soft modes, at 1 mol/L. Each state is the lowest arrangement that was found for it, with no symmetry number or entropy of conformers, so values are for one bond. Changes of conformer and of hydrogen bonds, the moves of protons away from an intermediate's centre or within the reactants' and products' complexes, and a metal's uptake of water are all taken to be fast.", "barriers_and_rates": "The barrier is the largest rise in free energy along the path, from the separate reactants, their complex, or any intermediate that is reached before that rise's top. B3LYP-D4, with estimated thermal terms, judges which minima off the path are so reached. But where such a minimum seemed deep enough to raise the barrier, and its way in lay within about 30 kJ/mol of that top, ωB97M-V at 25 °C settles it for all methods. Every method's barrier is along the path that is lowest by ωB97M-V, which needn't be its own lowest. Rates are Eyring's, with no tunnelling or recrossing. The continuum is that of pure water at 25 °C at every temperature, which is a rough stand-in for a hot or concentrated bath, and its own entropy is counted in the energy. Bringing molecules together costs a gas's entropy here, so a barrier from the separate reactants probably grows too fast with temperature, by roughly 15 kJ/mol in 100 K, and these rates give no reliable activation energy."}, "known_errors": "These calculations missed their check against measurements, in every method. On 31 measured rates of molecules in water, ωB97M-V's barriers are 13 kJ/mol (17%) off on average, which is over a hundredfold in rate. It orders 49 of 53 clearly different pairs of molecules' rates rightly, but its differences are about as far off as the measured ones are large. Against 19 etch rates of Si, Ge and their compounds, each taken as one site's barrier, it's 27 kJ/mol (30%) off, and orders only 16 of 21 clear pairs rightly, so it doesn't predict selectivities. Its 22 activation energies are 30 kJ/mol (51%) too low on average. No molecule tested an oxidation, fluoride's attack on Si, or any bond of Si or Ge but Si–O, and nothing tested HfO₂, ZrO₂, a low-k film or any III–V compound but AlN. For Si–O bonds, ωB97M-V's barriers are 13 kJ/mol (19%) too high on average for four methylsiloxanes with H₃O⁺ and OH⁻, but 30 (30%) too low against six etch rates of silica. In our own tests, three new searches in place of the one, with an earlier and less thorough way of following them up, moved 102 barriers by 4 kJ/mol (6%) on average, 13 of them by over 10, and by at most 26. Converging and vibrating the structures again in a triple-zeta basis on every atom moved 21 smaller cases' barriers by 1.2 kJ/mol (1.4%) on average, and by at most 4. The forces leave out the grid's response. Adding it, on a finer grid, moved 34 structures' free energies by 0.3 kJ/mol on average (0.4% of a typical barrier), and by at most 3.", "separate_reactants": {"about": "The zero of every level is the cluster alone at 1 mol/L, and the etchant together with its waters at 1 mol/L, each in the continuum.", "cluster": {"centre": "Si5", "centre's_charge": 2.17, "centre's_neighbours": [{"atoms": "Si5–O4", "group": "O(B), which leaves", "length_ang": 1.591, "bond_order": 0.75, "charge": -0.89, "hydrogen_bonds_accepted": 0}, {"atoms": "Si5–F6", "group": "F", "length_ang": 1.583, "bond_order": 0.67, "charge": -0.56, "hydrogen_bonds_accepted": 0, "angle_from_the_leaving_atom": 113}, {"atoms": "Si5–F7", "group": "F", "length_ang": 1.583, "bond_order": 0.67, "charge": -0.56, "hydrogen_bonds_accepted": 0, "angle_from_the_leaving_atom": 113}, {"atoms": "Si5–F8", "group": "F", "length_ang": 1.581, "bond_order": 0.67, "charge": -0.56, "hydrogen_bonds_accepted": 0, "angle_from_the_leaving_atom": 109}], "highest_filled_eV": -12.099, "lowest_empty_eV": 0.491}, "etchant_with_its_waters": {"molecules": "H₃PO₄ + 3 H₂O", "highest_filled_eV": -11.023, "imaginary_modes_counted_as_real_per_cm": ["14i"]}}, "mechanism": "associative: the centre takes a new group, and the bond breaks afterwards", "lowest_path_found": [{"point": "the reactants' complex", "molecules": "BSiH₂O₃F₃ + H₃PO₄ + 3 H₂O", "free_energy_at_25_C_kJ_per_mol": {"ωB97M-V": 27.8, "PBE0-D3(BJ)": 27.7, "r²SCAN-D4": 20.7, "LC-ωPBE-D3(BJ)": 30.3, "ωB97M-V in C-PCM": 25.2}, "energy_without_thermal_terms_by_ωB97M-V_kJ_per_mol": -35.1, "centre": "Si5", "centre's_charge": 2.14, "centre's_neighbours": [{"atoms": "Si5–O4", "group": "O(B), which leaves", "length_ang": 1.566, "bond_order": 0.77, "charge": -0.87, "hydrogen_bonds_accepted": 0}, {"atoms": "Si5–F6", "group": "F", "length_ang": 1.593, "bond_order": 0.65, "charge": -0.57, "hydrogen_bonds_accepted": 0, "angle_from_the_leaving_atom": 109}, {"atoms": "Si5–F7", "group": "F", "length_ang": 1.584, "bond_order": 0.66, "charge": -0.56, "hydrogen_bonds_accepted": 0, "angle_from_the_leaving_atom": 115}, {"atoms": "Si5–F8", "group": "F", "length_ang": 1.582, "bond_order": 0.66, "charge": -0.56, "hydrogen_bonds_accepted": 0, "angle_from_the_leaving_atom": 114}]}, {"point": "saddle 1", "what": "Between the two ends of its descents, Si5–O13 forms.", "unstable_mode_per_cm": "82i", "that_mode_mostly_changes": ["Si5–O13"], "free_energy_at_25_C_kJ_per_mol": {"ωB97M-V": 27.2, "PBE0-D3(BJ)": 29.6, "r²SCAN-D4": 23.3, "LC-ωPBE-D3(BJ)": 31.5, "ωB97M-V in C-PCM": 24.0}, "energy_without_thermal_terms_by_ωB97M-V_kJ_per_mol": -41.6, "note": "By ωB97M-V, with the thermal terms, it lies under a neighbouring minimum, and so is no barrier from that side.", "centre": "Si5", "centre's_charge": 2.09, "centre's_neighbours": [{"atoms": "Si5–O4", "group": "O(B), which leaves", "length_ang": 1.605, "bond_order": 0.74, "charge": -0.87, "hydrogen_bonds_accepted": 0}, {"atoms": "Si5–F6", "group": "F", "length_ang": 1.595, "bond_order": 0.64, "charge": -0.57, "hydrogen_bonds_accepted": 0, "angle_from_the_leaving_atom": 119}, {"atoms": "Si5–F7", "group": "F", "length_ang": 1.62, "bond_order": 0.6, "charge": -0.6, "hydrogen_bonds_accepted": 0, "angle_from_the_leaving_atom": 100}, {"atoms": "Si5–F8", "group": "F", "length_ang": 1.595, "bond_order": 0.64, "charge": -0.57, "hydrogen_bonds_accepted": 0, "angle_from_the_leaving_atom": 121}, {"atoms": "Si5–O13", "group": "O(P)", "length_ang": 2.293, "bond_order": 0.21, "charge": -0.99, "hydrogen_bonds_accepted": 0, "angle_from_the_leaving_atom": 81}]}, {"point": "intermediate 1", "what": "an adduct", "molecules": "BSiH₅PO₇F₃ + 3 H₂O", "free_energy_at_25_C_kJ_per_mol": {"ωB97M-V": -0.1, "PBE0-D3(BJ)": -1.1, "r²SCAN-D4": -6.6, "LC-ωPBE-D3(BJ)": -2.7, "ωB97M-V in C-PCM": -0.9}, "energy_without_thermal_terms_by_ωB97M-V_kJ_per_mol": -61.6, "centre": "Si5", "centre's_charge": 2.04, "centre's_neighbours": [{"atoms": "Si5–O4", "group": "O(B), which leaves", "length_ang": 1.65, "bond_order": 0.65, "charge": -0.87, "hydrogen_bonds_accepted": 0}, {"atoms": "Si5–F6", "group": "F", "length_ang": 1.699, "bond_order": 0.52, "charge": -0.62, "hydrogen_bonds_accepted": 1, "angle_from_the_leaving_atom": 93}, {"atoms": "Si5–F7", "group": "F", "length_ang": 1.624, "bond_order": 0.61, "charge": -0.59, "hydrogen_bonds_accepted": 0, "angle_from_the_leaving_atom": 121}, {"atoms": "Si5–F8", "group": "F", "length_ang": 1.626, "bond_order": 0.61, "charge": -0.59, "hydrogen_bonds_accepted": 0, "angle_from_the_leaving_atom": 120}, {"atoms": "Si5–O13", "group": "O(P)", "length_ang": 1.787, "bond_order": 0.49, "charge": -0.97, "hydrogen_bonds_accepted": 0, "angle_from_the_leaving_atom": 90}]}, {"point": "saddle 2", "what": "Between the two ends of its descents, Si5–O14 forms and H19 moves from O9 to O15.", "unstable_mode_per_cm": "56i", "that_mode_mostly_changes": ["Si5–O14"], "free_energy_at_25_C_kJ_per_mol": {"ωB97M-V": 25.3, "PBE0-D3(BJ)": 28.3, "r²SCAN-D4": 19.4, "LC-ωPBE-D3(BJ)": 24.4, "ωB97M-V in C-PCM": 28.9}, "energy_without_thermal_terms_by_ωB97M-V_kJ_per_mol": -40.9, "centre": "Si5", "centre's_charge": 2.01, "centre's_neighbours": [{"atoms": "Si5–O4", "group": "O(B), which leaves", "length_ang": 1.67, "bond_order": 0.63, "charge": -0.86, "hydrogen_bonds_accepted": 0}, {"atoms": "Si5–F6", "group": "F", "length_ang": 1.658, "bond_order": 0.57, "charge": -0.59, "hydrogen_bonds_accepted": 1, "angle_from_the_leaving_atom": 147}, {"atoms": "Si5–F7", "group": "F", "length_ang": 1.622, "bond_order": 0.6, "charge": -0.6, "hydrogen_bonds_accepted": 0, "angle_from_the_leaving_atom": 108}, {"atoms": "Si5–F8", "group": "F", "length_ang": 1.687, "bond_order": 0.53, "charge": -0.61, "hydrogen_bonds_accepted": 1, "angle_from_the_leaving_atom": 92}, {"atoms": "Si5–O13", "group": "O(P)", "length_ang": 1.758, "bond_order": 0.53, "charge": -0.97, "hydrogen_bonds_accepted": 0, "angle_from_the_leaving_atom": 89}, {"atoms": "Si5–O14", "group": "OH₂", "length_ang": 2.882, "bond_order": 0.06, "charge": -0.71, "hydrogen_bonds_accepted": 1, "angle_from_the_leaving_atom": 75}], "other_changing_bonds": [{"atoms": "O9–H19", "length_ang": 1.366, "bond_order": 0.28}, {"atoms": "O15–H19", "length_ang": 1.09, "bond_order": 0.54}]}, {"point": "intermediate 2", "what": "an adduct", "molecules": "BSiH₇PO₈F₃ + 2 H₂O", "free_energy_at_25_C_kJ_per_mol": {"ωB97M-V": 5.6, "PBE0-D3(BJ)": 12.1, "r²SCAN-D4": 2.3, "LC-ωPBE-D3(BJ)": 4.8, "ωB97M-V in C-PCM": 5.9}, "energy_without_thermal_terms_by_ωB97M-V_kJ_per_mol": -69.6, "centre": "Si5", "centre's_charge": 1.96, "centre's_neighbours": [{"atoms": "Si5–O4", "group": "O(B), which leaves", "length_ang": 1.747, "bond_order": 0.53, "charge": -0.85, "hydrogen_bonds_accepted": 1}, {"atoms": "Si5–F6", "group": "F", "length_ang": 1.683, "bond_order": 0.52, "charge": -0.6, "hydrogen_bonds_accepted": 1, "angle_from_the_leaving_atom": 93}, {"atoms": "Si5–F7", "group": "F", "length_ang": 1.672, "bond_order": 0.54, "charge": -0.63, "hydrogen_bonds_accepted": 0, "angle_from_the_leaving_atom": 173}, {"atoms": "Si5–F8", "group": "F", "length_ang": 1.687, "bond_order": 0.52, "charge": -0.61, "hydrogen_bonds_accepted": 1, "angle_from_the_leaving_atom": 93}, {"atoms": "Si5–O13", "group": "O(P)", "length_ang": 1.802, "bond_order": 0.48, "charge": -0.96, "hydrogen_bonds_accepted": 0, "angle_from_the_leaving_atom": 89}, {"atoms": "Si5–O14", "group": "OH₂", "length_ang": 1.914, "bond_order": 0.38, "charge": -0.68, "hydrogen_bonds_accepted": 0, "angle_from_the_leaving_atom": 86}]}, {"point": "saddle 3", "what": "Between the two ends of its descents, H20 moves from O11 to O4.", "unstable_mode_per_cm": "652i", "that_mode_mostly_changes": ["O11–H20", "O4–H20"], "free_energy_at_25_C_kJ_per_mol": {"ωB97M-V": 9.1, "PBE0-D3(BJ)": 11.9, "r²SCAN-D4": 0.8, "LC-ωPBE-D3(BJ)": 5.7, "ωB97M-V in C-PCM": 10.7}, "energy_without_thermal_terms_by_ωB97M-V_kJ_per_mol": -59.6, "note": "By ωB97M-V, with the thermal terms, it lies under a neighbouring minimum, and so is no barrier from that side.", "centre": "Si5", "centre's_charge": 1.97, "centre's_neighbours": [{"atoms": "Si5–O4", "group": "OH(B), which leaves", "length_ang": 1.827, "bond_order": 0.44, "charge": -0.76, "hydrogen_bonds_accepted": 0}, {"atoms": "Si5–F6", "group": "F", "length_ang": 1.678, "bond_order": 0.53, "charge": -0.6, "hydrogen_bonds_accepted": 1, "angle_from_the_leaving_atom": 91}, {"atoms": "Si5–F7", "group": "F", "length_ang": 1.662, "bond_order": 0.55, "charge": -0.63, "hydrogen_bonds_accepted": 0, "angle_from_the_leaving_atom": 174}, {"atoms": "Si5–F8", "group": "F", "length_ang": 1.68, "bond_order": 0.52, "charge": -0.6, "hydrogen_bonds_accepted": 1, "angle_from_the_leaving_atom": 90}, {"atoms": "Si5–O13", "group": "O(P)", "length_ang": 1.766, "bond_order": 0.52, "charge": -0.98, "hydrogen_bonds_accepted": 0, "angle_from_the_leaving_atom": 89}, {"atoms": "Si5–O14", "group": "OH₂", "length_ang": 1.894, "bond_order": 0.4, "charge": -0.68, "hydrogen_bonds_accepted": 0, "angle_from_the_leaving_atom": 85}], "other_changing_bonds": [{"atoms": "O4–H20", "length_ang": 1.179, "bond_order": 0.42}, {"atoms": "O11–H20", "length_ang": 1.237, "bond_order": 0.39}]}, {"point": "intermediate 3", "what": "an adduct", "molecules": "BSiH₇PO₈F₃ + 2 H₂O", "free_energy_at_25_C_kJ_per_mol": {"ωB97M-V": 14.0, "PBE0-D3(BJ)": 19.4, "r²SCAN-D4": 10.2, "LC-ωPBE-D3(BJ)": 12.3, "ωB97M-V in C-PCM": 17.8}, "energy_without_thermal_terms_by_ωB97M-V_kJ_per_mol": -63.0, "centre": "Si5", "centre's_charge": 1.97, "centre's_neighbours": [{"atoms": "Si5–O4", "group": "OH(B), which leaves", "length_ang": 1.917, "bond_order": 0.37, "charge": -0.71, "hydrogen_bonds_accepted": 0}, {"atoms": "Si5–F6", "group": "F", "length_ang": 1.676, "bond_order": 0.53, "charge": -0.59, "hydrogen_bonds_accepted": 1, "angle_from_the_leaving_atom": 88}, {"atoms": "Si5–F7", "group": "F", "length_ang": 1.654, "bond_order": 0.56, "charge": -0.62, "hydrogen_bonds_accepted": 0, "angle_from_the_leaving_atom": 177}, {"atoms": "Si5–F8", "group": "F", "length_ang": 1.676, "bond_order": 0.52, "charge": -0.6, "hydrogen_bonds_accepted": 1, "angle_from_the_leaving_atom": 87}, {"atoms": "Si5–O13", "group": "O(P)", "length_ang": 1.731, "bond_order": 0.55, "charge": -0.98, "hydrogen_bonds_accepted": 0, "angle_from_the_leaving_atom": 88}, {"atoms": "Si5–O14", "group": "OH₂", "length_ang": 1.861, "bond_order": 0.42, "charge": -0.68, "hydrogen_bonds_accepted": 0, "angle_from_the_leaving_atom": 86}]}, {"point": "saddle 4", "what": "Between the two ends of its descents, H24 moves from O16 to O15.", "unstable_mode_per_cm": "476i", "that_mode_mostly_changes": ["O15–H24", "O16–H24"], "free_energy_at_25_C_kJ_per_mol": {"ωB97M-V": 21.0, "PBE0-D3(BJ)": 25.2, "r²SCAN-D4": 13.2, "LC-ωPBE-D3(BJ)": 18.1, "ωB97M-V in C-PCM": 27.2}, "energy_without_thermal_terms_by_ωB97M-V_kJ_per_mol": -49.7, "note": "By ωB97M-V, with the thermal terms, it lies under a neighbouring minimum, and so is no barrier from that side.", "centre": "Si5", "centre's_charge": 1.97, "centre's_neighbours": [{"atoms": "Si5–O4", "group": "OH(B), which leaves", "length_ang": 2.008, "bond_order": 0.32, "charge": -0.66, "hydrogen_bonds_accepted": 0}, {"atoms": "Si5–F6", "group": "F", "length_ang": 1.681, "bond_order": 0.51, "charge": -0.61, "hydrogen_bonds_accepted": 1, "angle_from_the_leaving_atom": 85}, {"atoms": "Si5–F7", "group": "F", "length_ang": 1.665, "bond_order": 0.55, "charge": -0.62, "hydrogen_bonds_accepted": 0, "angle_from_the_leaving_atom": 87}, {"atoms": "Si5–F8", "group": "F", "length_ang": 1.683, "bond_order": 0.52, "charge": -0.63, "hydrogen_bonds_accepted": 0, "angle_from_the_leaving_atom": 84}, {"atoms": "Si5–O11", "group": "O(P)", "length_ang": 1.75, "bond_order": 0.53, "charge": -0.98, "hydrogen_bonds_accepted": 0, "angle_from_the_leaving_atom": 88}, {"atoms": "Si5–O16", "group": "OH₂", "length_ang": 1.756, "bond_order": 0.54, "charge": -0.76, "hydrogen_bonds_accepted": 0, "angle_from_the_leaving_atom": 180}], "other_changing_bonds": [{"atoms": "O15–H24", "length_ang": 1.219, "bond_order": 0.41}, {"atoms": "O16–H24", "length_ang": 1.195, "bond_order": 0.42}]}, {"point": "intermediate 4", "what": "an adduct", "molecules": "BSiH₆PO₈F₃⁻ + H₃O⁺ + H₂O", "free_energy_at_25_C_kJ_per_mol": {"ωB97M-V": 25.5, "PBE0-D3(BJ)": 30.4, "r²SCAN-D4": 18.9, "LC-ωPBE-D3(BJ)": 24.0, "ωB97M-V in C-PCM": 32.0}, "energy_without_thermal_terms_by_ωB97M-V_kJ_per_mol": -49.6, "centre": "Si5", "centre's_charge": 1.96, "centre's_neighbours": [{"atoms": "Si5–O4", "group": "OH(B), which leaves", "length_ang": 2.097, "bond_order": 0.27, "charge": -0.67, "hydrogen_bonds_accepted": 0}, {"atoms": "Si5–F6", "group": "F", "length_ang": 1.683, "bond_order": 0.51, "charge": -0.61, "hydrogen_bonds_accepted": 1, "angle_from_the_leaving_atom": 83}, {"atoms": "Si5–F7", "group": "F", "length_ang": 1.666, "bond_order": 0.55, "charge": -0.62, "hydrogen_bonds_accepted": 0, "angle_from_the_leaving_atom": 85}, {"atoms": "Si5–F8", "group": "F", "length_ang": 1.687, "bond_order": 0.52, "charge": -0.62, "hydrogen_bonds_accepted": 0, "angle_from_the_leaving_atom": 82}, {"atoms": "Si5–O11", "group": "O(P)", "length_ang": 1.759, "bond_order": 0.52, "charge": -0.97, "hydrogen_bonds_accepted": 0, "angle_from_the_leaving_atom": 86}, {"atoms": "Si5–O16", "group": "OH", "length_ang": 1.718, "bond_order": 0.6, "charge": -0.84, "hydrogen_bonds_accepted": 1, "angle_from_the_leaving_atom": 179}]}, {"point": "saddle 5", "what": "Between the two ends of its descents, Si5–O4 breaks and H25 moves from O15 to O12.", "unstable_mode_per_cm": "38i", "that_mode_mostly_changes": ["O4–Si5"], "free_energy_at_25_C_kJ_per_mol": {"ωB97M-V": 24.2, "PBE0-D3(BJ)": 28.5, "r²SCAN-D4": 17.9, "LC-ωPBE-D3(BJ)": 24.7, "ωB97M-V in C-PCM": 24.4}, "energy_without_thermal_terms_by_ωB97M-V_kJ_per_mol": -45.3, "note": "By ωB97M-V, with the thermal terms, it lies under a neighbouring minimum, and so is no barrier from that side.", "centre": "Si5", "centre's_charge": 1.99, "centre's_neighbours": [{"atoms": "Si5–O4", "group": "OH(B), which leaves", "length_ang": 2.668, "bond_order": 0.09, "charge": -0.71, "hydrogen_bonds_accepted": 0}, {"atoms": "Si5–F6", "group": "F", "length_ang": 1.661, "bond_order": 0.55, "charge": -0.59, "hydrogen_bonds_accepted": 1, "angle_from_the_leaving_atom": 74}, {"atoms": "Si5–F7", "group": "F", "length_ang": 1.66, "bond_order": 0.57, "charge": -0.62, "hydrogen_bonds_accepted": 0, "angle_from_the_leaving_atom": 83}, {"atoms": "Si5–F8", "group": "F", "length_ang": 1.663, "bond_order": 0.55, "charge": -0.61, "hydrogen_bonds_accepted": 0, "angle_from_the_leaving_atom": 74}, {"atoms": "Si5–O11", "group": "O(P)", "length_ang": 1.775, "bond_order": 0.51, "charge": -0.96, "hydrogen_bonds_accepted": 0, "angle_from_the_leaving_atom": 83}, {"atoms": "Si5–O16", "group": "OH", "length_ang": 1.666, "bond_order": 0.68, "charge": -0.88, "hydrogen_bonds_accepted": 1, "angle_from_the_leaving_atom": 178}], "other_changing_bonds": [{"atoms": "O12–H25", "length_ang": 1.073, "bond_order": 0.57}, {"atoms": "O15–H25", "length_ang": 1.404, "bond_order": 0.26}]}, {"point": "the products' complex", "molecules": "SiH₄PO₅F₃ + BH₃O₃ + 2 H₂O", "free_energy_at_25_C_kJ_per_mol": {"ωB97M-V": 7.2, "PBE0-D3(BJ)": 5.8, "r²SCAN-D4": 0.6, "LC-ωPBE-D3(BJ)": 4.1, "ωB97M-V in C-PCM": 8.3}, "energy_without_thermal_terms_by_ωB97M-V_kJ_per_mol": -60.1, "centre": "Si5", "centre's_charge": 2.02, "centre's_neighbours": [{"atoms": "Si5–O4", "group": "OH(B), which leaves", "length_ang": 4.398, "bond_order": 0, "charge": -0.74, "hydrogen_bonds_accepted": 0}, {"atoms": "Si5–F6", "group": "F", "length_ang": 1.626, "bond_order": 0.6, "charge": -0.58, "hydrogen_bonds_accepted": 0}, {"atoms": "Si5–F7", "group": "F", "length_ang": 1.682, "bond_order": 0.54, "charge": -0.64, "hydrogen_bonds_accepted": 0}, {"atoms": "Si5–F8", "group": "F", "length_ang": 1.629, "bond_order": 0.6, "charge": -0.59, "hydrogen_bonds_accepted": 0}, {"atoms": "Si5–O11", "group": "O(P)", "length_ang": 1.797, "bond_order": 0.48, "charge": -0.97, "hydrogen_bonds_accepted": 0}, {"atoms": "Si5–O16", "group": "OH", "length_ang": 1.662, "bond_order": 0.71, "charge": -0.88, "hydrogen_bonds_accepted": 1}]}], "barrier": {"at_25_C_kJ_per_mol": {"ωB97M-V": 27.8, "PBE0-D3(BJ)": 31.5, "r²SCAN-D4": 26.0, "LC-ωPBE-D3(BJ)": 31.5, "ωB97M-V in C-PCM": 32.9}, "range_over_the_methods_kJ_per_mol": 6.9, "that_range_as_percent_of_ωB97M-V's_barrier": 25, "by_ωB97M-V_it_runs": "from the separate reactants to the reactants' complex", "its_parts_by_ωB97M-V_kJ_per_mol": {"energy_in_a_vacuum": -127.7, "the_continuum": 92.5, "zero_point_energy": 7.6, "thermal_enthalpy": 0.3, "minus_T_times_entropy": 54.9}, "the_same_rise_by_the_structures'_B3LYP-D4_kJ_per_mol": 14.9}, "rates": [{"celsius": 25, "barrier_by_ωB97M-V_kJ_per_mol": 27.8, "log10_of_the_rate_per_second_with_1_mol_per_L_of_etchant": {"ωB97M-V": 7.9, "PBE0-D3(BJ)": 7.3, "r²SCAN-D4": 8.2, "LC-ωPBE-D3(BJ)": 7.3, "ωB97M-V in C-PCM": 7.0}}, {"celsius": 80, "barrier_by_ωB97M-V_kJ_per_mol": 38.8, "log10_of_the_rate_per_second_with_1_mol_per_L_of_etchant": {"ωB97M-V": 7.1, "PBE0-D3(BJ)": 6.5, "r²SCAN-D4": 7.7, "LC-ωPBE-D3(BJ)": 6.5, "ωB97M-V in C-PCM": 6.3}}, {"celsius": 160, "barrier_by_ωB97M-V_kJ_per_mol": 55.9, "log10_of_the_rate_per_second_with_1_mol_per_L_of_etchant": {"ωB97M-V": 6.2, "PBE0-D3(BJ)": 5.6, "r²SCAN-D4": 6.7, "LC-ωPBE-D3(BJ)": 5.7, "ωB97M-V in C-PCM": 5.4}}], "net_reaction": {"about": "That bond's reaction with the neutral reagent, between separate molecules in the continuum with no explicit water, each at 1 mol/L but for water, which is pure. Against eight measured equilibria, ωB97M-V's net reactions are 28 kJ/mol (109%) too favourable for the four in which HF replaces a borate's OH, and 6 (47%) off on average for the rest.", "smiles": "O=P(O)(O)O + OB(O)O[Si](F)(F)F >> O=P(O)(O)O[Si](F)(F)F + OB(O)O", "free_energy_at_25_C_kJ_per_mol": {"ωB97M-V": 9.8, "PBE0-D3(BJ)": 8.6, "r²SCAN-D4": 9.8, "LC-ωPBE-D3(BJ)": 7.9, "CCSD(T)": 9.0, "ωB97M-V in C-PCM": 11.2}, "energy_without_thermal_terms_by_ωB97M-V_kJ_per_mol": 9.3}, "other_saddles_or_held_points": {"about": "These are the structures' own B3LYP-D4 energies, with no thermal terms, above the reactants' complex. None is on the paths above.", "list": [{"between": ["the products' complex", "intermediate 3"], "is_a_saddle": true, "energy_kJ_per_mol": 6.1, "changing_bonds_ang": ["O–Si 2.94"]}, {"between": ["intermediate 1", "an adduct"], "is_a_saddle": true, "energy_kJ_per_mol": 6.9, "changing_bonds_ang": ["O–H 1.13", "O–H 1.31"]}, {"between": ["the products' complex", "an adduct"], "is_a_saddle": true, "energy_kJ_per_mol": 11.2, "changing_bonds_ang": ["O–Si 2.23"]}]}, "starts_in_the_search": 8604, "doubts": ["Some of these results are doubtful; see the notes after them."], "series": ["SiF₃ bound to a glass's dopant through O, in which what changes is the group that leaves", "SiF₃–OB(OH)₂ with each etchant"], "structures_ang": {"the separate cluster": ["O -0.459 -1.882 -1.323", "B -0.449 -0.943 -0.343", "O -1.244 -1.026 0.756", "O 0.401 0.158 -0.443", "Si 0.747 1.443 0.429", "F -0.499 2.400 0.629", "F 1.290 1.078 1.870", "F 1.872 2.278 -0.303", "H 0.159 -1.699 -2.048", "H -1.817 -1.808 0.776"], "the reactants' complex": ["O 2.456 0.004 -1.529", "B 1.869 -0.625 -0.461", "O 1.387 -1.883 -0.544", "O 1.810 0.117 0.700", "Si 1.653 0.823 2.090", "F 3.102 1.090 2.696", "F 0.913 -0.031 3.199", "F 0.978 2.253 2.016", "O -1.383 0.014 -1.328", "P -1.623 0.926 -0.078", "O -3.184 1.186 0.071", "O -1.039 2.312 -0.481", "O -1.137 0.356 1.205", "O -0.518 -2.280 1.303", "O 1.306 2.567 -1.471", "O -1.909 -2.491 -1.029", "H 2.446 -0.520 -2.345", "H 0.817 -2.142 0.225", "H -1.615 -0.978 -1.218", "H -3.619 1.552 -0.719", "H -0.094 2.363 -0.881", "H -0.774 -1.329 1.411", "H -0.491 -2.672 2.188", "H 1.761 1.707 -1.607", "H 1.264 2.980 -2.347", "H -2.859 -2.658 -0.928", "H -1.517 -2.641 -0.137"], "saddle 1": ["O 1.564 1.732 0.692", "B 1.032 0.594 1.249", "O -0.226 0.600 1.758", "O 1.802 -0.552 1.391", "Si 2.144 -1.840 0.497", "F 3.105 -1.671 -0.764", "F 3.175 -2.600 1.489", "F 1.078 -3.014 0.328", "O -1.560 -1.953 -0.900", "P -0.599 -0.961 -1.619", "O -1.361 0.377 -1.842", "O -0.485 -1.535 -3.092", "O 0.720 -0.772 -0.948", "O -1.663 2.789 1.221", "O -1.722 -1.678 1.628", "O -0.267 2.608 -1.198", "H 2.477 1.626 0.383", "H -0.755 1.432 1.599", "H -1.623 -1.871 0.129", "H -0.878 1.253 -1.622", "H -0.082 -2.418 -3.161", "H -1.369 2.918 0.295", "H -2.609 2.584 1.163", "H -1.175 -0.869 1.785", "H -1.270 -2.393 2.103", "H 0.020 3.194 -1.915", "H 0.526 2.421 -0.646"], "intermediate 1": ["O 1.858 -2.131 -0.957", "B 1.998 -1.558 0.295", "O 3.087 -1.849 1.056", "O 0.982 -0.718 0.657", "Si 0.569 0.286 1.899", "F 1.990 -0.042 2.771", "F -0.312 -0.241 3.157", "F 0.976 1.859 1.836", "O -2.069 -0.378 -0.975", "P -1.436 0.886 -0.356", "O -2.582 1.927 -0.349", "O -0.285 1.425 -1.240", "O -0.973 0.671 1.084", "O -2.572 3.694 1.492", "O 1.121 -0.053 -2.716", "O -0.871 -2.532 -1.497", "H 2.568 -2.746 -1.203", "H 3.062 -1.358 1.898", "H -1.516 -1.244 -1.155", "H -2.559 2.641 0.393", "H 0.277 0.777 -1.835", "H -1.904 4.379 1.327", "H -2.313 3.292 2.338", "H 1.423 -0.837 -2.208", "H 0.597 -0.408 -3.452", "H -1.211 -3.246 -0.936", "H 0.095 -2.497 -1.323"], "saddle 2": ["O -0.117 -3.079 -0.474", "B -0.941 -2.258 0.279", "O -1.581 -2.773 1.369", "O -1.030 -0.974 -0.153", "Si -1.690 0.497 0.282", "F -1.600 1.814 1.285", "F -2.885 0.838 -0.760", "F -2.674 -0.232 1.442", "O 1.155 0.330 -2.453", "P 1.003 1.044 -1.141", "O 1.788 0.259 -0.032", "O 1.627 2.480 -1.280", "O -0.440 1.288 -0.670", "O 0.446 0.056 2.166", "O 1.085 -2.122 -2.585", "O 0.562 3.804 0.746", "H -0.070 -4.005 -0.191", "H -2.152 -2.099 1.780", "H 1.120 -1.035 -2.508", "H 1.344 0.193 0.876", "H 0.189 4.676 0.541", "H 0.549 -0.795 2.622", "H 0.586 0.736 2.843", "H 1.999 -2.459 -2.612", "H 0.641 -2.514 -1.761", "H -0.209 3.236 0.937", "H 1.295 3.092 -0.547"], "intermediate 2": ["O 0.563 -2.783 1.682", "B -0.514 -1.934 1.590", "O -1.732 -2.328 2.077", "O -0.279 -0.718 1.002", "Si -1.275 0.608 0.453", "F -0.701 1.655 1.640", "F -2.228 1.782 -0.261", "F -2.588 0.106 1.385", "O 1.832 0.390 -2.313", "P 1.532 0.903 -0.877", "O 2.049 -0.118 0.184", "O 2.322 2.223 -0.766", "O 0.041 1.104 -0.674", "O -1.884 -0.576 -0.922", "O 0.033 -1.537 -2.560", "O 1.417 3.469 1.263", "H 0.352 -3.619 2.125", "H -2.385 -1.611 1.975", "H 1.238 -0.389 -2.551", "H 1.235 -0.521 0.652", "H 2.037 2.782 0.064", "H -1.188 -0.955 -1.534", "H -2.584 -0.203 -1.485", "H -0.315 -1.707 -3.451", "H 0.366 -2.395 -2.246", "H 0.647 2.917 1.515", "H 2.008 3.456 2.033"], "saddle 3": ["O 0.620 -2.716 1.845", "B -0.466 -1.906 1.681", "O -1.702 -2.277 2.107", "O -0.218 -0.687 1.055", "Si -1.270 0.641 0.371", "F -0.736 1.708 1.550", "F -2.246 1.756 -0.382", "F -2.553 0.110 1.316", "O 1.895 0.344 -2.275", "P 1.567 0.839 -0.831", "O 1.976 -0.158 0.247", "O 2.339 2.182 -0.738", "O 0.051 1.075 -0.718", "O -1.806 -0.652 -0.905", "O 0.005 -1.480 -2.687", "O 1.439 3.474 1.295", "H 0.415 -3.546 2.302", "H -2.357 -1.572 1.947", "H 1.278 -0.398 -2.557", "H 0.912 -0.528 0.757", "H 2.064 2.742 0.081", "H -1.134 -0.961 -1.586", "H -2.629 -0.446 -1.382", "H -0.371 -1.505 -3.583", "H 0.281 -2.393 -2.499", "H 0.643 2.945 1.508", "H 2.004 3.413 2.081"], "intermediate 3": ["O 0.805 -1.892 2.891", "B -0.335 -1.366 2.368", "O -1.514 -1.362 3.034", "O -0.220 -0.827 1.078", "Si -1.315 0.379 0.068", "F -1.107 1.499 1.296", "F -2.279 1.365 -0.846", "F -2.628 -0.332 0.829", "O 1.922 0.472 -2.464", "P 1.616 0.579 -0.930", "O 1.969 -0.653 -0.149", "O 2.423 1.851 -0.517", "O 0.107 0.892 -0.776", "O -1.439 -0.999 -1.176", "O -0.198 -0.801 -3.490", "O 1.399 2.748 1.683", "H 0.683 -2.283 3.769", "H -2.239 -0.996 2.495", "H 1.220 -0.042 -2.959", "H 0.729 -0.904 0.674", "H 2.108 2.235 0.378", "H -1.019 -0.914 -2.089", "H -2.288 -1.466 -1.251", "H -0.667 -0.266 -4.153", "H -0.052 -1.665 -3.910", "H 0.504 2.351 1.662", "H 1.815 2.396 2.485"], "saddle 4": ["O -2.445 -0.954 -0.817", "B -2.307 -0.904 0.534", "O -2.734 -1.881 1.367", "O -1.679 0.206 1.122", "Si -0.420 1.569 0.356", "F -1.419 1.527 -0.996", "F -1.389 2.727 1.058", "F 0.400 1.356 1.811", "O 1.087 -1.425 1.441", "P 1.576 -0.747 0.085", "O 0.484 0.254 -0.363", "O 2.935 -0.143 0.205", "O 1.583 -1.925 -0.929", "O -0.632 -2.953 -1.707", "O 3.041 2.324 -0.581", "O 0.686 2.764 -0.301", "H -2.138 -0.131 -1.248", "H -3.189 -2.610 0.918", "H 0.928 -0.782 2.157", "H 0.683 -2.336 -1.205", "H 0.532 3.679 -0.017", "H -1.347 -2.323 -1.476", "H -0.842 -3.765 -1.220", "H 1.855 2.572 -0.459", "H 3.117 1.351 -0.309", "H 3.284 2.373 -1.521", "H -1.651 0.175 2.094"], "intermediate 4": ["O -2.457 -0.967 -0.801", "B -2.311 -0.931 0.553", "O -2.705 -1.943 1.366", "O -1.722 0.187 1.145", "Si -0.419 1.619 0.338", "F -1.458 1.531 -0.984", "F -1.422 2.733 1.068", "F 0.375 1.362 1.803", "O 1.099 -1.378 1.452", "P 1.553 -0.720 0.077", "O 0.455 0.267 -0.371", "O 2.915 -0.102 0.173", "O 1.572 -1.911 -0.918", "O -0.633 -2.930 -1.713", "O 3.089 2.283 -0.565", "O 0.667 2.780 -0.312", "H -2.166 -0.130 -1.216", "H -3.136 -2.676 0.899", "H 0.897 -0.717 2.140", "H 0.672 -2.324 -1.202", "H 0.483 3.697 -0.059", "H -1.349 -2.301 -1.476", "H -0.845 -3.748 -1.235", "H 2.063 2.558 -0.490", "H 3.103 1.272 -0.286", "H 3.351 2.340 -1.501", "H -1.670 0.147 2.114"], "saddle 5": ["O -2.497 -1.001 -0.665", "B -2.404 -1.048 0.707", "O -2.668 -2.200 1.388", "O -2.025 0.087 1.378", "Si -0.309 1.832 0.314", "F -1.470 1.586 -0.848", "F -1.306 2.936 1.051", "F 0.310 1.424 1.803", "O 0.893 -1.360 1.485", "P 1.406 -0.732 0.136", "O 0.461 0.371 -0.337", "O 2.839 -0.222 0.342", "O 1.434 -1.889 -0.871", "O -0.710 -2.792 -1.770", "O 3.371 2.052 -0.479", "O 0.802 2.872 -0.366", "H -2.250 -0.120 -1.006", "H -2.926 -2.940 0.818", "H 0.685 -0.700 2.175", "H 0.520 -2.267 -1.252", "H 0.659 3.814 -0.192", "H -1.425 -2.183 -1.464", "H -0.722 -2.748 -2.740", "H 2.466 2.464 -0.505", "H 3.106 0.745 -0.040", "H 3.688 2.047 -1.396", "H -1.930 -0.030 2.335"], "the products' complex": ["O -2.441 -1.622 0.435", "B -2.229 -0.964 1.619", "O -0.972 -1.108 2.172", "O -3.239 -0.248 2.189", "Si -0.140 2.056 0.085", "F -1.666 1.511 -0.055", "F -0.701 3.500 0.742", "F 0.656 1.712 1.464", "O 1.340 -1.273 0.962", "P 1.425 -0.618 -0.449", "O 0.398 0.492 -0.616", "O 2.877 -0.121 -0.589", "O 1.192 -1.695 -1.537", "O -0.854 -3.134 -1.213", "O 3.135 2.003 -1.892", "O 0.640 2.829 -1.163", "H -3.329 -1.490 0.070", "H -0.838 -0.644 3.013", "H 0.436 -1.257 1.410", "H 0.352 -2.303 -1.414", "H 0.554 3.795 -1.149", "H -1.427 -2.641 -0.576", "H -0.626 -3.966 -0.768", "H 3.031 0.745 -1.169", "H 3.199 1.851 -2.848", "H 2.236 2.391 -1.739", "H -3.011 0.201 3.017"]}, "notes_on_the_results": {"doubts": ["The highest point of the climb is the reactants' complex, and no saddle, so the barrier is only a rough one."]}, "run_times": ["search by a learned potential (OrbMol-v2) plus a model of solvation (27 atoms): 905 s on 32 vCPUs (AMD EPYC).", "convergence of saddles, with the descents to their ends, by B3LYP-D4 in C-PCM water, in PySCF, 8 runs (27 atoms): 571 to 1,414 s each on 16 vCPUs (AMD EPYC, Intel Xeon).", "relaxation of the lowest candidates by B3LYP-D4 in C-PCM water, in PySCF, 9 runs (27 atoms): 62 to 943 s each on 16 vCPUs (AMD EPYC, Intel Xeon).", "vibrations by B3LYP-D4 in C-PCM water, in PySCF, 13 runs (27 atoms): 604 to 1,519 s each on 32 vCPUs (AMD EPYC, Intel Xeon).", "def2-TZVPD single points in PySCF, in four functionals in SMD water, and in ωB97M-V also in C-PCM and a vacuum, 16 runs (27 atoms): 673 to 1,210 s each on 8 vCPUs (AMD EPYC, Intel Xeon).", "search by a learned potential (OrbMol-v2) plus a model of solvation, 3 runs (7 to 10 atoms): 161 to 184 s each on 4 vCPUs (AMD EPYC).", "relaxation of the lowest candidates by B3LYP-D4 in C-PCM water, in PySCF, 6 runs (7 to 17 atoms): 29 to 437 s each on 4 vCPUs (AMD EPYC, Intel Xeon).", "vibrations by B3LYP-D4 in C-PCM water, in PySCF, 3 runs (7 to 10 atoms): 50 to 187 s each on 4 vCPUs (AMD EPYC).", "search by a learned potential (OrbMol-v2) plus a model of solvation, 3 runs (11 to 17 atoms): 78 to 428 s each on 16 vCPUs (AMD EPYC, Intel Xeon).", "vibrations by B3LYP-D4 in C-PCM water, in PySCF, 3 runs (11 to 17 atoms): 85 to 213 s each on 16 vCPUs (AMD EPYC).", "def2-TZVPD single points in PySCF, in four functionals in SMD water, and in ωB97M-V also in C-PCM and a vacuum, 6 runs (7 to 17 atoms): 52 to 293 s each on 4 vCPUs (AMD EPYC, Intel Xeon)."]}